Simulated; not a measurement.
{"what": "The passage of one Ca atom through monolayer 1T-TiS₂ with two S vacancies, one in each face and as close as they can be.", "series": ["Metals through monolayer 1T-TiS₂ with two S vacancies, one in each face and as close as they can be (the metal changes)", "Ca through openings in monolayer 1T-TiS₂ (the opening changes)", "Ca through sheets with two chalcogen vacancies, one in each face and as close as they can be (the sheet changes)"], "method": "Plane-wave PAW DFT in our DFT code, with a smooth cutoff about 360 eV, Gaussian smearing of 0.05 eV, a dipole correction and a search for lower electronic states at each minimum and top. Structures, and every value that names no other method, are from r²SCAN+rVV10 on a shifted 2×2 k-mesh, at its own lattice constant. The values of HSE06+rVV10, rev-vdW-DF2, RPBE are single points at those structures, and not their own minima or saddles. HSE06's rVV10 has our DFT code's own fitted damping. RPBE has no dispersion. VASP 6.6.1 repeated r²SCAN+rVV10's single points with its own PAW datasets, at 600 eV. Each value under energies includes the change that r²SCAN+rVV10 gave on a shifted 4×4 k-mesh. The periodic cell is neutral, with one guest, and the sheet free-standing, with no substrate, metal film or field. Energies are static, with no zero-point or thermal terms, and with collinear spin and no spin–orbit coupling.", "search": "The learned potential PET-MAD-S 1.6 proposed the structures: it dropped the atom on up to ten spots of each face (or of one, where they're alike) and put it at 16 random places in the sheet, all within 3.2 Å of the defect's middle, and relaxed 14 ways through, of which 3 had their minima relaxed in DFT. The minima and tops given here were then relaxed in r²SCAN+rVV10, with every atom free and the cell fixed, the tops by a climbing elastic band. The atom was also dropped into the widest channel in r²SCAN+rVV10 itself. The path is the lowest over all those hops, which may be joined through copies by symmetry. Hops that looked far lower than the highest weren't climbed. No path was tried on which the atom stays behind in place of one of the sheet's, so a lower route may exist. The landings and the path were chosen on the coarser k-mesh. In choosing the deepest minimum, three more within 0.15 eV of the lowest were also compared on the finer one.", "lab_check": "The barriers are unchecked, as we found no measured one for a metal's passage through a known opening. Against related measurements, mostly on supported sheets or bulk crystals, r²SCAN+rVV10 missed two of our marks. Taking a top under the free atom's energy plus 0.3 eV as passable, it gave 4 of 5 reported outcomes (3 of them inferred with DFT's help), but not the only one that was blocked, Au at bilayer silica. For K on graphene it gave a binding 46% (0.46 eV) stronger, and a height just over 7% lower, than those on graphite, against marks of 25% and 7%. It met our marks on 6 bond lengths in graphene's holes (1.2% off on average; 4 are EXAFS fits of N-doped carbon powders) and on adatoms' sites and magnetism (5 of 6 right, but not Co's site).", "known_errors": "The search can miss a lower path or minimum. A second one, with other random starts and twice the effort, moved 5 of 58 random cases' barriers by over 0.1 eV: one down by 0.4 eV (53%), and four up by 8 to 14%. Another learned potential led DFT to a barrier over 0.1 eV lower in 2 of 27 (by 4 to 5%), and to such a deeper minimum in 1 of 28 (by 7% of its binding). Cells about twice as large moved 10 barriers by 0.05 eV on average (1.5% of their mean, but 45% of the smallest), and their binding energies by up to 7%, though the cases that depend most on the k-mesh weren't among them. In 4 cases VASP, on the same structures, differed by up to 0.02 eV in the barrier (at most 8%) and up to 0.13 eV in the binding energy (29% of that one).", "definitions": "A minimum counts if the guest has pulled none of the sheet's atoms from its place and lies within 4.0 Å of the defect's axis, or else only where no other was found. A landing is the lowest such one that an atom dropped from that side relaxed into, which can lie within the sheet, or at which the proposed paths stopped at over 1.9 Å from the middle on that side, if the way from there has the same top. A barrier is the path's top over that landing, so it leaves out the energy to get away again afterwards. The binding energy is the free atom's and the empty sheet's, less that of the deepest minimum that counts, which needn't lie on the path. A height is over the sheet's middle plane, as that lies about the atom. The solid metal is fcc Ca.", "empty_sheet": {"cell": "Ti16S30", "unstrained_lattice_constant_A": 3.411, "faces_are_alike": true, "widest_straight_channel_radius_to_the_nuclei_A": 2.22, "cell_moment_muB": {"r²SCAN+rVV10": 4.0, "HSE06+rVV10": 4.0, "rev-vdW-DF2": 3.29, "RPBE": 3.78, "r²SCAN+rVV10 in VASP": 4.0}, "work_function_of_the_upper_face_eV": 5.61, "about": "This is the lowest form that was found from starts near the plain cut. One whose atoms have hopped to other sites could be lower.", "largest_move_as_the_opening_relaxed_A": 0.51}, "free_atom_moment_muB": {"r²SCAN+rVV10": 0.0, "HSE06+rVV10": 0.0, "rev-vdW-DF2": 0.0, "RPBE": 0.0, "r²SCAN+rVV10 in VASP": 0.0}, "outcome": "The highest hop stays outside the sheet, on one face, so the crossing itself is easier than the barrier. In r²SCAN+rVV10 the cell's moment is 4 μB at the upper landing and 6 at the top, so the barrier assumes that the spin changes freely on the way. In its deepest minimum the guest has opened a bond of the sheet, and pushed one S 1.9 Å from its site. That minimum still counts, as each atom keeps at least half of its bonds.", "energies": {"barrier_from_above_eV": {"r²SCAN+rVV10": 1.56, "HSE06+rVV10": 1.49, "rev-vdW-DF2": 1.5, "RPBE": 1.35}, "top_over_the_free_atom_eV": {"r²SCAN+rVV10": -3.13, "HSE06+rVV10": -2.93, "rev-vdW-DF2": -2.7, "RPBE": -2.4, "r²SCAN+rVV10 in VASP": -3.14}, "top_over_the_solid_metal_eV": {"r²SCAN+rVV10": -0.9}, "deepest_minimum_over_an_adatom_on_the_perfect_sheet_eV": {"HSE06+rVV10": -0.06, "rev-vdW-DF2": 0.41, "RPBE": 0.38}, "top_over_an_adatom_on_the_perfect_sheet_eV": {"r²SCAN+rVV10": 1.88, "HSE06+rVV10": 1.43, "rev-vdW-DF2": 1.91, "RPBE": 1.73}}, "rates": {"about": "log₁₀ of the passages a second of an atom at the upper landing, by Arrhenius's law with an assumed, and not calculated, attempt frequency of 10¹³ per second. It leaves out getting away on the far side, and the atom's leaving by easier ways.", "at_100_C": {"r²SCAN+rVV10": -8.1, "HSE06+rVV10": -7.1, "rev-vdW-DF2": -7.3, "RPBE": -5.2, "spread_in_decades": 2.8}, "at_400_C": {"r²SCAN+rVV10": 1.3, "HSE06+rVV10": 1.8, "rev-vdW-DF2": 1.8, "RPBE": 2.9, "spread_in_decades": 1.6}}, "landing_from_above": {"height_A": 2.29, "nearest_neighbours_A": {"S": [2.68, 2.75, 2.95], "Ti": [3.17, 3.44]}, "guest_hirshfeld_moment_muB": 0.01, "guest_bader_charge_e": 1.56, "sheet_bonds_opened": ["S–Ti from 2.51 to 4.10 Å"], "sheet_bonds_made": ["S–Ti from 4.42 to 2.49 Å"], "largest_move_of_a_sheet_atom_A": 1.9, "cell_moment_muB": {"r²SCAN+rVV10": 4.0, "HSE06+rVV10": 2.0, "rev-vdW-DF2": 1.69, "RPBE": 1.9}, "about_the_moments": "On so coarse a k-mesh a hybrid can give a sheet with little or no gap a false moment.", "work_function_of_the_upper_face_eV": 4.51}, "top_of_the_path": {"height_A": 1.92, "nearest_neighbours_A": {"S": [2.73, 2.83, 2.87, 2.93], "Ti": [3.12, 3.48]}, "guest_hirshfeld_moment_muB": 0.03, "guest_bader_charge_e": 1.54, "sheet_bonds_opened": ["S–Ti from 2.30 to 3.31 Å", "S–Ti from 2.49 to 3.77 Å", "S–Ti from 2.51 to 3.76 Å"], "sheet_bonds_made": ["S–Ti from 3.79 to 2.37 Å"], "largest_move_of_a_sheet_atom_A": 1.61, "cell_moment_muB": {"r²SCAN+rVV10": 6.0, "HSE06+rVV10": 4.0, "rev-vdW-DF2": 3.36, "RPBE": 3.9, "r²SCAN+rVV10 in VASP": 6.0}, "about_the_moments": "On so coarse a k-mesh a hybrid can give a sheet with little or no gap a false moment.", "work_function_of_the_upper_face_eV": 4.93, "energy_of_bending_the_sheet_alone_eV": 2.94}, "path": {"about": "From above to below, in r²SCAN+rVV10, without the finer mesh. Energies count from the landing from above, and the images' include the smearing's entropy.", "steps": [{"minimum_eV": 0.0, "height_A": 2.29, "nearest_neighbours_A": {"S": [2.68, 2.75, 2.95], "Ti": [3.17, 3.44]}}, {"hop": "climbed", "top_eV": 1.55, "images_height_A": [2.29, 2.11, 2.46, 2.26, 2.04, 1.97, 1.92, 1.8, 1.67], "images_eV": [0.0, 0.19, 0.16, 0.8, 0.07, 0.87, 1.55, 1.39, 1.23], "images_cell_moment_muB": [4.0, 4.0, 4.0, 2.0, 6.0, 6.0, 6.0, 6.0, 6.0], "its_dips_relaxed": [{"minimum_eV": -0.01, "height_A": 2.29, "nearest_neighbours_A": {"S": [2.68, 2.75, 2.94], "Ti": [3.17, 3.44]}}]}, {"minimum_eV": 1.23, "height_A": 1.67, "nearest_neighbours_A": {"S": [2.68, 2.77, 2.82, 2.9, 2.91], "Ti": [3.26, 3.26]}}, {"hop": "climbed", "top_eV": 1.48, "images_height_A": [1.67, 0.95, 0.68, -0.62, -1.5, -1.87, -2.13, -2.27, -2.29], "images_eV": [1.23, 1.47, 1.48, 1.48, 1.43, 1.11, 0.58, 0.01, -0.01], "images_cell_moment_muB": [6.0, 6.0, 6.0, 6.0, 4.0, 4.0, 4.0, 4.0, 4.0]}, {"minimum_eV": 0.0, "height_A": -2.29, "nearest_neighbours_A": {"S": [2.68, 2.75, 2.95], "Ti": [3.17, 3.44]}}], "crosses_this_far_from_the_axis_A": 0.8, "higher_paths_tops_eV": [1.85, 1.97]}, "structures": {"about": "Cartesian positions in Å, from r²SCAN+rVV10, of the guest and of 24 of the sheet's atoms about its way.", "cell": [[13.645, 0.0, 0.0], [-6.822, 11.817, 0.0], [0.0, 0.0, 17.0]], "empty": ["Ti -1.10 1.92 0.00", "Ti -2.64 4.57 0.00", "S -0.89 3.58 1.48", "S -2.65 2.56 -1.48", "Ti 1.10 -1.92 0.00", "S 2.65 -2.56 1.48", "S 0.89 -3.58 -1.48", "Ti 2.85 1.65 -0.14", "S 4.23 0.52 1.38", "S 2.38 -0.47 -1.25", "Ti 0.89 4.48 -0.01", "S 2.57 3.41 1.38", "S 0.79 2.30 -1.25", "S -0.85 5.42 -1.43", "Ti 4.32 -1.47 -0.01", "S 4.38 2.52 -1.50", "S 2.58 5.40 -1.44", "Ti -4.32 1.47 0.01", "S -2.38 0.47 1.25", "S -4.23 -0.52 -1.38", "Ti -0.89 -4.48 0.01", "Ti -2.85 -1.65 0.14", "S -0.79 -2.30 1.25", "S -2.57 -3.41 -1.38"], "landing_from_above": ["Ca 1.80 0.40 2.20", "Ti -1.34 1.79 0.45", "Ti -2.65 4.62 0.16", "S -0.85 3.59 1.69", "S -2.54 2.52 -1.26", "Ti 1.12 -1.71 -0.42", "S 2.57 -2.28 1.25", "S 0.89 -3.59 -1.63", "Ti 2.98 1.40 -0.56", "S 4.26 0.50 1.15", "S 2.75 -0.59 -1.84", "Ti 0.85 4.76 0.27", "S 2.45 3.13 1.10", "S 0.58 0.71 -0.24", "S -0.81 5.37 -1.26", "Ti 4.44 -1.52 -0.30", "S 4.47 2.60 -1.73", "S 2.47 5.41 -1.33", "Ti -4.42 1.51 0.09", "S -2.68 0.46 1.64", "S -4.16 -0.45 -1.32", "Ti -0.88 -4.41 -0.05", "Ti -2.84 -1.60 0.21", "S -0.68 -2.18 1.10", "S -2.59 -3.35 -1.37"], "top_of_the_path": ["Ca 1.06 1.13 2.01", "Ti -2.09 2.36 1.19", "Ti -2.75 4.65 -0.37", "S -0.45 3.38 2.32", "S -2.49 2.33 -1.06", "Ti 1.21 -1.73 -0.45", "S 2.60 -2.47 1.17", "S 0.79 -3.55 -1.68", "Ti 2.89 1.62 -0.47", "S 4.08 0.45 1.18", "S 2.64 -0.45 -1.72", "Ti 1.01 4.39 0.19", "S 2.77 3.29 1.41", "S 0.64 2.09 -0.67", "S -0.72 5.21 -1.35", "Ti 4.38 -1.55 -0.27", "S 4.48 2.58 -1.68", "S 2.55 5.33 -1.31", "Ti -4.49 1.37 0.09", "S -3.04 0.43 1.89", "S -4.19 -0.53 -1.27", "Ti -0.85 -4.69 -0.19", "Ti -2.84 -1.49 0.33", "S -0.49 -1.13 0.96", "S -2.49 -3.27 -1.18"]}, "run_times": ["relaxation with r²SCAN+rVV10 in our DFT code (3 atoms): 6 s on 8 vCPUs (AMD EPYC).", "starting structures, relaxed by the learned potential PET-MAD-S 1.6 (46 atoms): 52 s on 4 vCPUs (AMD EPYC).", "r²SCAN+rVV10 relaxations in our DFT code, with searches for lower electronic states, 32 runs (46 to 47 atoms): 158 to 1,814 s each on 16 vCPUs (AMD EPYC, AMD EPYC 9755, Intel Xeon).", "a search for resting places and paths, by the learned potential PET-MAD-S 1.6 (47 atoms): 1,035 s on 8 vCPUs (AMD EPYC).", "r²SCAN+rVV10 climbing elastic band in our DFT code, with a search for lower electronic states at its top, 11 runs (47 atoms): 800 to 2,113 s each on 16 vCPUs (AMD EPYC, AMD EPYC 9755, Intel Xeon).", "single points in our DFT code, with searches for lower electronic states, by r²SCAN+rVV10, rev-vdW-DF2, RPBE, 7 runs (1 to 47 atoms): 66 to 1,196 s each on 16 vCPUs (AMD EPYC, AMD EPYC 9755, Intel Xeon).", "HSE06+rVV10 single point in our DFT code, started from r²SCAN+rVV10's, with searches for lower electronic states, 3 runs (1 to 47 atoms): 13 to 67 s each on one H100.", "single points in our DFT code, with searches for lower electronic states, by r²SCAN+rVV10 (46 atoms): 188 s on 16 vCPUs (AMD EPYC 9755).", "HSE06+rVV10 single point in our DFT code, started from r²SCAN+rVV10's, with searches for lower electronic states (46 atoms): 56 s on one H200.", "r²SCAN+rVV10 relaxation of the solid metal in our DFT code (1 atoms): 30 s on 8 vCPUs (Intel Xeon)."]}